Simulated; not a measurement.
{"material": "amorphous Si₀.₉Al₀.₁O₀.₄₃N₁.₀₁ on GaN", "family": "amorphous insulators on GaN and silicon carbide", "design": {"channel": "GaN", "host": "Si", "guest": "Al", "share": 0.1, "nitrogen": 0.7}, "what": "one cell of amorphous Si₀.₉Al₀.₁O₀.₄₃N₁.₀₁", "formula": "Al5N53O22Si47", "method": "Quenched from the melt with the learned potential PET-MAD, which also gave the vibrations, and relaxed with its cell in r²SCAN (our DFT code). The gap with vibrations is from one snapshot, so its difference from the gap at rest is noisy. A gap is at Γ. It passes over one filled level for every 20 anions, and up to as many empty ones that are spread over fewer than ten atoms. The optical permittivity is from r²SCAN in VASP.", "check_against_measurements": {"summary": "Barriers for holes were compared with 18 photoemission values from three groups, mostly of simple oxides on GaN. A change of insulator within one group's values was 0.63 eV off, against 1.03 eV for predicting no change, but among the metal oxides alone it was hardly better than predicting no change. Barriers for electrons failed the same check (1.6 eV off, no better than no change), and oxynitrides, the interface's own dipole and the other properties are unchecked.", "properties": {"barrier for holes": {"bar": "missed, with an error in a change of 0.63 eV, where 0.5 was allowed and predicting no change gives 1.03", "least_change_taken_as_resolved": "0.65 eV"}}, "failed": {"barrier for electrons": "an error in a change of 1.63 eV, against a bar of 0.50 and 1.60 for predicting no change"}}, "known_limit": "Against 12 measured cases on GaN and SiC, ten of this method's conduction edges were within about 0.8 eV, as often high as low. MgO's was about 3 eV too low, and that of an oxide of Al and Ti 1.5 eV too high. So a change in the barrier for electrons between insulators was no better than predicting none.", "caveats": ["By our own rule, a cell is partly crystallised if its cations' strongest Bragg peak is over half a perfect crystal's. Glassy ones have 0.15 to 0.4 of it, and some lie between.", "The hybrid's gaps of these glasses can miss those of real films by about 2 eV either way. Silica's is 9.9 eV against a measured 8.9 (Afanas'ev and Stesmans, 2000), and MgO's barriers on GaN are 2.3 eV for holes and 0.1 for electrons, against a measured 1.2 and 2.8 (Supardan and colleagues, 2019)."], "quench_ps": 13.8, "partly_crystallised": false, "density_g_cm3": 2.523, "optical_permittivity_zz": 3.124, "gap_ev": {"r2scan": 3.543, "hse06": 4.465, "dielectric_dependent_pbe0": 5.845, "dielectric_dependent_pbe0_with_vibrations": 6.643}, "cations": {"Al": {"anions_around": 4.0, "median_bond_angstrom": 1.895}, "Si": {"anions_around": 3.936, "median_bond_angstrom": 1.716}}, "largest_force_left_ev_angstrom": 0.033, "structure_from_learned_potential": {"lattice_angstrom": [[11.903, 0.0, 0.0], [0.0, 11.903, 0.0], [0.0, 0.0, 11.903]], "sites_fractional": [["N", 0.8163, 0.837, 0.9074], ["Si", 0.9923, 0.4865, 0.9837], ["N", 0.2801, 0.4681, 0.5017], ["Si", 0.7989, 0.5297, 0.8487], ["N", 0.8628, 0.4619, 0.9515], ["O", 0.8121, 0.9962, 0.7575], ["N", 0.9372, 0.7739, 0.0965], ["O", 0.1241, 0.0051, 0.1975], ["Si", 0.9125, 0.8454, 0.6004], ["Si", 0.7075, 0.7095, 0.5606], ["N", 0.741, 0.3801, 0.5676], ["N", 0.5007, 0.4589, 0.6502], ["N", 0.3479, 0.215, 0.4835], ["N", 0.4623, 0.6001, 0.0713], ["Si", 0.8778, 0.8858, 0.0248], ["O", 0.9393, 0.8977, 0.2791], ["Si", 0.0535, 0.2113, 0.3633], ["N", 0.3206, 0.1109, 0.1441], ["Si", 0.2728, 0.7869, 0.0448], ["Si", 0.4867, 0.2231, 0.4844], ["Si", 0.3255, 0.3593, 0.9471], ["Si", 0.0586, 0.9609, 0.3104], ["Si", 0.4051, 0.5934, 0.9413], ["Si", 0.0021, 0.4074, 0.7288], ["Si", 0.2665, 0.3208, 0.4807], ["Si", 0.9059, 0.7712, 0.2379], ["N", 0.9806, 0.9566, 0.9445], ["Si", 0.33, 0.5678, 0.3889], ["Si", 0.0455, 0.6823, 0.0488], ["Si", 0.1082, 0.2687, 0.9319], ["O", 0.6475, 0.1078, 0.2021], ["N", 0.1377, 0.929, 0.5659], ["N", 0.242, 0.9221, 0.9818], ["N", 0.9855, 0.8652, 0.7224], ["Si", 0.1131, 0.0097, 0.938], ["N", 0.3137, 0.4894, 0.9078], ["O", 0.868, 0.5023, 0.3103], ["O", 0.0298, 0.3082, 0.8259], ["N", 0.6215, 0.7621, 0.4501], ["Si", 0.6274, 0.9167, 0.0855], ["Si", 0.505, 0.7362, 0.1065], ["N", 0.1602, 0.0114, 0.8026], ["N", 0.1255, 0.4847, 0.7055], ["N", 0.6325, 0.8947, 0.2352], ["Si", 0.5693, 0.5633, 0.731], ["Si", 0.4055, 0.2251, 0.1447], ["Si", 0.1215, 0.9108, 0.7018], ["Si", 0.1546, 0.5553, 0.5807], ["N", 0.4201, 0.6208, 0.4838], ["Si", 0.843, 0.2816, 0.5453], ["N", 0.5651, 0.2302, 0.6117], ["N", 0.614, 0.9959, 0.6364], ["N", 0.4155, 0.8139, 0.6096], ["O", 0.5264, 0.0014, 0.0491], ["N", 0.5908, 0.6668, 0.6333], ["O", 0.2299, 0.6388, 0.3305], ["O", 0.8962, 0.9483, 0.5156], ["N", 0.1127, 0.2256, 0.228], ["O", 0.0786, 0.4434, 0.2511], ["Si", 0.5926, 0.367, 0.5755], ["N", 0.5521, 0.6871, 0.2364], ["Si", 0.0459, 0.3368, 0.165], ["Si", 0.7088, 0.9173, 0.7071], ["Si", 0.2952, 0.7417, 0.6508], ["N", 0.8963, 0.5043, 0.7344], ["N", 0.2267, 0.8166, 0.7536], ["O", 0.7852, 0.7376, 0.2908], ["O", 0.3902, 0.5131, 0.2802], ["Al", 0.932, 0.6206, 0.4586], ["O", 0.4028, 0.9632, 0.8103], ["O", 0.7345, 0.6442, 0.8947], ["N", 0.9292, 0.2972, 0.4079], ["N", 0.1335, 0.2957, 0.4512], ["N", 0.7001, 0.2925, 0.3142], ["O", 0.9848, 0.5651, 0.1106], ["Si", 0.4977, 0.5578, 0.2047], ["N", 0.6938, 0.5005, 0.7506], ["N", 0.0789, 0.3714, 0.0299], ["N", 0.5255, 0.3626, 0.4434], ["Si", 0.6437, 0.1151, 0.5664], ["Si", 0.8748, 0.0611, 0.45], ["O", 0.5866, 0.458, 0.2249], ["N", 0.7793, 0.811, 0.6319], ["Al", 0.2023, 0.5628, 0.8201], ["N", 0.6103, 0.7892, 0.0228], ["O", 0.3122, 0.7006, 0.9412], ["N", 0.5775, 0.1222, 0.4315], ["N", 0.7947, 0.1482, 0.5418], ["Si", 0.6723, 0.1539, 0.3294], ["Si", 0.0229, 0.3779, 0.4917], ["Al", 0.3846, 0.9777, 0.0786], ["N", 0.1621, 0.7316, 0.1258], ["Si", 0.5036, 0.7278, 0.5337], ["N", 0.8004, 0.6033, 0.5368], ["Al", 0.4987, 0.9074, 0.7123], ["Si", 0.9812, 0.5382, 0.2468], ["Si", 0.145, 0.7267, 0.2727], ["N", 0.0035, 0.6723, 0.2969], ["N", 0.0131, 0.0777, 0.3875], ["N", 0.9632, 0.329, 0.6126], ["Si", 0.2771, 0.9257, 0.8331], ["Si", 0.9016, 0.9167, 0.8261], ["O", 0.9121, 0.3235, 0.1746], ["N", 0.7861, 0.0607, 0.3406], ["Si", 0.6874, 0.7726, 0.8977], ["N", 0.1187, 0.139, 0.0066], ["N", 0.0444, 0.5184, 0.4903], ["O", 0.2376, 0.2802, 0.8839], ["Si", 0.5721, 0.3524, 0.3092], ["N", 0.3137, 0.6026, 0.6959], ["Al", 0.8348, 0.3545, 0.2939], ["Si", 0.6457, 0.7709, 0.3075], ["N", 0.1389, 0.8455, 0.3543], ["N", 0.4085, 0.316, 0.0444], ["Si", 0.1232, 0.8127, 0.4964], ["Si", 0.7333, 0.9995, 0.2252], ["O", 0.5023, 0.6038, 0.8451], ["O", 0.4773, 0.2616, 0.2517], ["Si", 0.388, 0.5287, 0.5957], ["Si", 0.1722, 0.1229, 0.144], ["Si", 0.7881, 0.4993, 0.639], ["N", 0.1894, 0.6969, 0.5533], ["N", 0.3893, 0.8249, 0.1166], ["N", 0.0778, 0.6014, 0.933], ["O", 0.9817, 0.7564, 0.5143], ["N", 0.6204, 0.8464, 0.7951], ["N", 0.7745, 0.9593, 0.0933]]}, "structure_after_r2scan": {"lattice_angstrom": [[11.756, 0.059, 0.285], [0.059, 11.995, 0.139], [0.285, 0.139, 11.909]], "sites_fractional": [["N", 0.814, 0.8396, 0.9099], ["Si", 0.9926, 0.4917, 0.9822], ["N", 0.2806, 0.4683, 0.5065], ["Si", 0.7989, 0.5288, 0.8472], ["N", 0.8643, 0.4648, 0.951], ["O", 0.806, 0.995, 0.7546], ["N", 0.9412, 0.7778, 0.0942], ["O", 0.1246, 0.0057, 0.1914], ["Si", 0.9143, 0.8468, 0.5995], ["Si", 0.7094, 0.7086, 0.5611], ["N", 0.7422, 0.3785, 0.57], ["N", 0.5011, 0.458, 0.6533], ["N", 0.3443, 0.2136, 0.5035], ["N", 0.4582, 0.6034, 0.0764], ["Si", 0.8769, 0.8868, 0.0233], ["O", 0.9414, 0.8954, 0.2798], ["Si", 0.0571, 0.2126, 0.359], ["N", 0.3233, 0.1128, 0.14], ["Si", 0.273, 0.7944, 0.0451], ["Si", 0.4845, 0.223, 0.4953], ["Si", 0.3176, 0.3682, 0.9563], ["Si", 0.0602, 0.9596, 0.3077], ["Si", 0.4012, 0.5978, 0.9477], ["Si", 0.0034, 0.4002, 0.7261], ["Si", 0.2671, 0.3211, 0.4837], ["Si", 0.9074, 0.7729, 0.2363], ["N", 0.9758, 0.9624, 0.9386], ["Si", 0.3324, 0.5685, 0.3928], ["Si", 0.0484, 0.6839, 0.047], ["Si", 0.1107, 0.2699, 0.9282], ["O", 0.6419, 0.107, 0.2083], ["N", 0.1441, 0.9264, 0.5605], ["N", 0.2349, 0.924, 0.9792], ["N", 0.9845, 0.8696, 0.7191], ["Si", 0.1104, 0.0135, 0.9332], ["N", 0.3074, 0.4982, 0.9164], ["O", 0.8628, 0.4993, 0.3079], ["O", 0.0315, 0.3014, 0.8235], ["N", 0.6247, 0.7596, 0.4497], ["Si", 0.6298, 0.9144, 0.0866], ["Si", 0.5001, 0.7373, 0.1112], ["N", 0.1605, 0.0124, 0.7962], ["N", 0.1271, 0.4795, 0.7055], ["N", 0.6247, 0.8929, 0.2375], ["Si", 0.5665, 0.5608, 0.7333], ["Si", 0.4029, 0.23, 0.1499], ["Si", 0.1234, 0.9128, 0.698], ["Si", 0.1552, 0.552, 0.58], ["N", 0.4235, 0.6188, 0.4836], ["Si", 0.8455, 0.2792, 0.5448], ["N", 0.5651, 0.2289, 0.618], ["N", 0.6133, 0.9918, 0.6356], ["N", 0.4153, 0.8115, 0.6083], ["O", 0.5336, 0.0027, 0.0469], ["N", 0.5889, 0.6641, 0.6339], ["O", 0.2333, 0.6401, 0.3326], ["O", 0.8978, 0.948, 0.5124], ["N", 0.1177, 0.2282, 0.2215], ["O", 0.0792, 0.4454, 0.2445], ["Si", 0.5925, 0.3646, 0.5785], ["N", 0.5471, 0.6851, 0.2398], ["Si", 0.05, 0.3399, 0.1606], ["Si", 0.7069, 0.914, 0.7067], ["Si", 0.2938, 0.7398, 0.6527], ["N", 0.8954, 0.4957, 0.7317], ["N", 0.2232, 0.8167, 0.7538], ["O", 0.7826, 0.737, 0.2833], ["O", 0.3907, 0.5067, 0.286], ["Al", 0.9396, 0.6249, 0.4622], ["O", 0.4014, 0.9591, 0.8072], ["O", 0.7377, 0.6453, 0.8912], ["N", 0.9314, 0.2988, 0.4065], ["N", 0.1385, 0.2987, 0.4393], ["N", 0.6991, 0.2895, 0.3126], ["O", 0.9806, 0.5682, 0.1094], ["Si", 0.4983, 0.556, 0.206], ["N", 0.6924, 0.5004, 0.7543], ["N", 0.0829, 0.3756, 0.0233], ["N", 0.5244, 0.3605, 0.4484], ["Si", 0.643, 0.1139, 0.5693], ["Si", 0.8731, 0.0599, 0.4457], ["O", 0.5897, 0.4571, 0.2239], ["N", 0.7798, 0.8081, 0.6314], ["Al", 0.2009, 0.5592, 0.8172], ["N", 0.612, 0.7882, 0.0281], ["O", 0.3208, 0.7127, 0.9432], ["N", 0.5752, 0.1226, 0.4389], ["N", 0.7945, 0.1478, 0.5388], ["Si", 0.6705, 0.153, 0.3317], ["Si", 0.025, 0.3785, 0.4866], ["Al", 0.3904, 0.9813, 0.0798], ["N", 0.1634, 0.7277, 0.1248], ["Si", 0.5044, 0.7243, 0.5336], ["N", 0.8033, 0.6021, 0.5371], ["Al", 0.4976, 0.9002, 0.7095], ["Si", 0.9786, 0.5388, 0.2458], ["Si", 0.1469, 0.7246, 0.2715], ["N", 0.0022, 0.6704, 0.2978], ["N", 0.0137, 0.0789, 0.3819], ["N", 0.9661, 0.3243, 0.6101], ["Si", 0.2738, 0.9233, 0.8309], ["Si", 0.8985, 0.921, 0.8242], ["O", 0.9154, 0.3231, 0.1729], ["N", 0.7834, 0.0565, 0.3398], ["Si", 0.687, 0.7716, 0.8989], ["N", 0.1186, 0.1404, 0.002], ["N", 0.0477, 0.5178, 0.4899], ["O", 0.2445, 0.2873, 0.883], ["Si", 0.5698, 0.3516, 0.3104], ["N", 0.3145, 0.6021, 0.6988], ["Al", 0.834, 0.3544, 0.2925], ["Si", 0.6419, 0.7679, 0.306], ["N", 0.1415, 0.8433, 0.35], ["N", 0.3974, 0.3287, 0.0562], ["Si", 0.1301, 0.8114, 0.4942], ["Si", 0.726, 0.9974, 0.2286], ["O", 0.5018, 0.6015, 0.8495], ["O", 0.473, 0.2639, 0.2563], ["Si", 0.3889, 0.5274, 0.5979], ["Si", 0.1735, 0.1237, 0.1372], ["Si", 0.7883, 0.4958, 0.6389], ["N", 0.1916, 0.6944, 0.5555], ["N", 0.3856, 0.8306, 0.1191], ["N", 0.0789, 0.606, 0.9297], ["O", 0.9865, 0.7573, 0.5151], ["N", 0.6174, 0.8417, 0.7967], ["N", 0.7743, 0.9586, 0.0971]]}, "run_times": ["r²SCAN and HSE06 on the channel's crystal in our DFT code (4 atoms): 11 s on 16 vCPUs (Intel Xeon).", "melt, quench and vibrations of the glass with PET-MAD, 6 runs (127 atoms): 2,326 to 2,972 s each on 4 vCPUs (AMD EPYC).", "r²SCAN relaxation of the glass in our DFT code, 6 runs (127 atoms): 97 to 188 s each on 16 vCPUs (AMD EPYC, Intel Xeon).", "levels of the glass in our DFT code, once with HSE06 and twice with dielectric-dependent PBE0, 6 runs (127 atoms): 137 to 743 s each on 16 vCPUs (AMD EPYC, Intel Xeon).", "melt and quench of the insulator on the channel with PET-MAD, 10 runs (314 atoms): 1,447 to 2,770 s each on 16 vCPUs (AMD EPYC).", "r²SCAN relaxation of the stack in our DFT code, 10 runs (404 atoms): 305 to 1,534 s each on 16 vCPUs (AMD EPYC, Intel Xeon)."]}